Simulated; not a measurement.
{"formula": "SrMgRh", "space_group": "I4/mmm", "property": "plasma frequency and Fermi velocity", "method": {"name": "r²SCAN", "program": "The DFT code and BoltzTraP2 26.3.1", "known_error": "In our tests on 28 metals, its plasma frequencies missed the measured ones by 13% in the median and were mostly too high, most of all in the magnets Fe and FeSn, at 1.7 and 2.6 times the measured."}, "notes": ["BoltzTraP2 interpolated the bands from 918 irreducible k-points. The sums over the Fermi surface are at 300 K, without spin–orbit coupling. The plasma frequency is Drude's, unscreened. All electrons are taken to have one mean free path λ, which isn't calculated. Correlations that make electrons heavier are left out."], "caution": "The crystal's structure or ground state is in some doubt; see the notes after the results.", "structure": {"cell": {"a": 4.25, "c": 16.15}, "sites": [["Sr", "4e", 0, 0, 0.1717], ["Mg", "4c", 0, 0.5, 0], ["Rh", "4e", 0, 0, 0.4001]], "relaxed_in": "r²SCAN", "starting_structure": "a calculated one from the Alexandria database"}, "values": {"plasma_frequency_eV": 3.43, "rms_fermi_velocity_1e5_m_per_s": 5.04, "resistivity_times_mean_free_path_1e-16_ohm_m2": 22.8, "lowest_plasma_frequency_eV": 2.73, "highest_plasma_frequency_eV": 3.74, "resistivity_times_mean_free_path_along_best_axis_1e-16_ohm_m2": 19.2, "resistivity_times_mean_free_path_along_worst_axis_1e-16_ohm_m2": 36.1}, "ground_state": {"method": "r²SCAN", "program": "dft", "energy_above_hull_meV_per_atom": 46, "magnetic_order": "none"}, "notes_on_the_results": {"notes": ["The plasma frequency is 3.74 eV in the ab plane and 2.73 along c, with a root mean square of 3.43. On their own k-mesh, these sums have 0.43 states per eV and atom at the Fermi level.", "The resistivity times λ is 19.2 × 10⁻¹⁶ Ω m² in the ab plane and 36.1 along c, with a harmonic mean of 22.8.", "The remaining notes are on the crystal's structure and ground state.", "Another structure of this formula, one from Alexandria in space group P4/nmm, lies 16 meV per atom below the crystal."]}, "run_times": {"this_property": ["r²SCAN single point with band energies, 2 runs (6 atoms, 400 k-points): 15 s (bands at 60 k-points) and 23 s (bands at 157 k-points) on 4 vCPUs (Intel Xeon).", "r²SCAN single point with band energies, 5 runs (6 atoms, 400 k-points): from 9 s (bands at 320 k-points) to 18 s (bands at 918 k-points) on 16 vCPUs (Intel Xeon), summing to 56 s.", "BoltzTraP2, band interpolation and Boltzmann transport, 4 runs (6 atoms, 3 bands): from 4 s (60 irreducible k-points) to 8 s (918 irreducible k-points) on 4 vCPUs (Intel Xeon), summing to 22 s.", "Together these used 19 vCPU-minutes."]}}